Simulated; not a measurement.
{"formula": "HfPd", "space_group": "Cmcm", "property": "optical response and colour of a metal", "method": {"name": "r²SCAN", "program": "dft", "known_error": "In our tests on 21 metals, its reflectance near 633 nm missed the measured one by 4 percentage points in the median, but by 19 to 28 in copper, TiN and AuAl₂, and in an earlier test by 38 in VN."}, "notes": ["The spectrum is that of independent particles, without local fields or spin–orbit coupling. The free electrons' damping isn't calculated, but taken as 0.1 eV. The transitions between bands are smeared by 0.1 eV, and their lifetimes, which would smooth peaks and dips, are left out.", "A reflectance is a flat surface's at normal incidence, and the colour is that of its mirror reflection in daylight. They and ε are means over polarisations. The film is free-standing and has that mean ε, and the sunlight is AM1.5G. The sphere is far smaller than the wavelength, and a value for a range is a mean over photon energy.", "The lowest plasmon is taken as the first energy at which ε₁ rises through zero with an ε₂ under 2, or under 5 if that zero is sharp. The strongest peak of energy loss can lie far higher. Over 8 eV ε₁ often grazes zero, so the plasmon can be many eV wide, and another zero could have counted. Its energy hasn't been tested against measurement."], "structure": {"cell": {"a": 3.3, "b": 10.302, "c": 4.349}, "sites": [["Hf", "4c", 0, 0.1421, 0.25], ["Pd", "4c", 0, 0.4108, 0.25]], "relaxed_in": "r²SCAN", "starting_structure": "a calculated one from the Alexandria database"}, "values": {"unscreened_plasma_energy_of_free_electrons_eV": 3.61, "least_unscreened_plasma_energy_over_polarisations_eV": 3.45, "polarisation_of_plasmon_and_onset": "along a", "lowest_plasmon_eV": 12.86, "interband_onset_eV": null, "reflectance_percent": {"450 nm": 45, "550 nm": 53, "633 nm": 54, "650 nm": 55}, "permittivity_at_633_nm": {"ε1": -2.8, "ε2": 17}, "interband_ε2": {"0.5 eV": 53, "0.75 eV": 55, "1 eV": 45, "1.25 eV": 34, "1.5 eV": 29, "2 eV": 17, "3 eV": 9.6, "5 eV": 11}, "plasmonic_quality_−ε1/ε2_at_633_nm": 0.17, "colour_CIELAB": {"L*": 78, "a*": -1, "b*": 8, "C*": 8}, "sunlight_absorbed_by_an_opaque_piece_percent": 42, "daylight_through_a_10_nm_film_percent": 29, "width_of_hyperbolic_range_eV": 0.0, "absorption_of_a_small_sphere_in_water_um2_per_um3": {"400 to 700 nm": 19, "700 to 1350 nm": 4.7}, "mean_interband_ε2_from_800_to_2500_nm": 43}, "ground_state": {"method": "r²SCAN", "program": "dft", "energy_above_hull_meV_per_atom": 0, "magnetic_order": "none"}, "notes_on_the_results": {"notes": ["The free electrons' plasma energy is 3.61 eV (3.9 along a, 3.5 along b and 3.5 along c). The plasmon is given for light polarised along a, where the crystal conducts best. That polarisation's ε₁ first rises through zero at 0.44 eV, but with an ε₂ of 88 that is too damped to count as a plasmon. The lowest zero that is sharp, or has little loss, is the plasmon at 12.86 eV.", "Up to 8 eV, the mean ε₂ of the transitions between bands has local peaks of 55 at 0.7 eV and 12 at 4.8 eV. For light polarised along a, the ε₂ of the transitions between bands is already over 1 at 0.3 eV, the lowest energy that is looked at, so no onset is given. A clear window, in which it stays under 1 just above the plasmon, is looked for only where the plasmon lies under 5 eV.", "At 633 nm, by axis, ε is −7.2 + 19i along a, −1.7 + 16i along b and 0.54 + 15i along c. Depending on the polarisation, it reflects 61% along a, 52% along b and 48% along c, a contrast of 13 points.", "The absorption of a small sphere of it in water has no strong, clear peak between 0.5 and 5 eV, but rises to 47 μm² per μm³ by 5 eV. The sphere's plasmon needs ε₁ near −3.5 and a small ε₂.", "From 2.45 eV to 3.37 eV, ε₁ is negative for one polarisation and positive for another, and that is the widest of several such stretches. But to count as hyperbolic it has to be larger in size than ε₂ in both, and no such range is 0.05 eV wide. Within that stretch it comes nearest at 2.80 eV, where ε is −4.7 + 11i along a, −1.3 + 8.3i along b and 6.2 + 9.5i along c.", "The remaining notes are on the crystal's structure and ground state.", "The crystal's relaxation began in space group P2_1/m with 4 atoms in the primitive cell, and ended within 0.03 Å of the higher symmetry of space group Cmcm."]}, "run_times": {"this_property": ["r²SCAN single point with independent-particle optics (4 atoms, 756 k-points, 378-point k-mesh for the optics, 88 bands, k·p interpolation between the k-points): 1.8 min on 4 vCPUs (Intel Xeon)."]}}